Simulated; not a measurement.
{"formula": "RbIn5S8", "space_group": "C2/m", "property": "point defect", "of": {"defect": "Rb on In's site", "site": ["In", "4i", 0.2111, 0, 0.8389]}, "method": {"name": "r²SCAN supercell at one k-point, searched from several starting structures in PBEsol, corrected for its size, and set against HSE06's band edges", "program": "VASP 6.6.1, with our DFT code for the band edges and the permittivity, and pydefect 0.10.1 for the correction"}, "notes": ["This Rb has no valence electron left to give once the defect's charge is −2, so at 0 and +2 the further holes are on the host's atoms. Only the nearest neighbours are listed, so longer bonds may be left out.", "The remaining notes are on the crystal's structure and ground state.", "The gap in r²SCAN is typically 20 to 30% too narrow, by our tests."], "caution": "Some of these results are doubtful; see the notes after them.", "structure": {"cell": {"a": 19.122, "b": 3.883, "c": 9.346, "beta": 103.11}, "sites": [["Rb", "2a", 0, 0, 0], ["In", "2d", 0, 0.5, 0.5], ["In", "4i", 0.1484, 0, 0.4224], ["In", "4i", 0.2111, 0, 0.8389], ["S", "4i", 0.0837, 0, 0.6313], ["S", "4i", 0.2634, 0, 0.3469], ["S", "4i", 0.3345, 0, 0.0209], ["S", "4i", 0.4264, 0, 0.705]], "relaxed_in": "r²SCAN", "starting_structure": "a calculated one from the Materials Project"}, "values": {"stable_charges": null, "transition_levels": null, "formation_energy_with_fermi_level_at_valence_band_top_eV": null, "formation_energy_with_fermi_level_in_mid_gap_eV": null}, "ground_state": {"method": "r²SCAN", "program": "our DFT code", "energy_above_hull_meV_per_atom": 0, "magnetic_order": "none"}, "notes_on_the_results": {"notes": ["Charges from +4 to −2 were calculated, in a supercell of 56 atoms whose images lie 11.2 Å apart. There, at one mean-value k-point, away from Γ, VASP relaxed 25 defect structures with PBEsol, and then, with r²SCAN, the best at each charge that the defect held. A relaxation stops, often at its first step in the second functional, once it is predicted to gain under 4 meV more in the first or 8 meV in the second, and that gain is counted. One that runs out of steps may have up to 50 meV left. The size correction (after Kumagai and Oba) uses a static permittivity of 16 to 29 by axis. Of three sites it is on the one that is lowest at a charge of −2, by 0.16 and 0.75 eV in PBEsol. Its other charges were started only there, and on another site its levels may differ.", "The band edges are HSE06's, by our DFT code, 2.3 eV apart. Aligned by the mean electrostatic potential, HSE06's valence-band top lies 0.36 eV below r²SCAN's, and its conduction-band bottom 0.05 eV above r²SCAN's, whose gap is 1.93 eV with the supercell's settings. Unless it is said below, a deep level stays put while those edges move, so its depth changes by that edge's shift.", "The defect's levels aren't settled, since at a charge of +4 the whole cell rearranged. Started from the same rearrangement, the perfect supercell gains nothing that matters in PBEsol, so the rearrangement is the defect's own, and reaches too far for this cell.", "The study goes on without counting those runs of the defect, so none of the numbers below is settled. That leaves no calculated state at a charge of +4, though one there may be stable. It may lie far lower, so any formation energy below may be far too high, and any charge beyond those that were calculated is a guess. As the Fermi level rises through the gap, the defect's charge goes from +2 to 0, then −2. (+2/0) lies 1.05 eV above the valence-band top and 1.28 eV below the conduction-band bottom. It takes more than one electron at once (negative U), and there the charge +1 lies 0.32 eV higher. (0/−2) lies 1.62 eV above the valence-band top and 0.71 eV below the conduction-band bottom. It takes more than one electron at once (negative U), and there the charge −1 lies 0.51 eV higher with its hole self-trapped (and its self-interaction taken out).", "At a charge of −2, it has 6 S at 2.98 to 3.13 Å and 2 In at 3.59 Å, where In had 6 S at 2.58 to 2.75 Å and 2 In at 3.61 Å, and lies 0.4 Å off the site. At a charge of 0, it has 6 S at 3.13 to 3.49 Å and 2 In at 3.51 to 3.57 Å, where In had 6 S at 2.58 to 2.75 Å and 2 In at 3.61 Å (of which 1 S is now 3.86 Å away), and lies 1.2 Å off the site, and one S atom has moved 2.6 Å off its site, and two S have formed a bond of 2.04 Å. At a charge of +2, it has 6 S at 3.14 to 3.43 Å and 1 In at 3.56 Å, where In had 6 S at 2.58 to 2.75 Å and 1 In at 3.61 Å (of which 1 S is now 4.07 Å away), and lies 1.2 Å off the site, and one S atom has moved 2.3 Å off its site, and two S have formed a bond of 2.06 Å.", "Formation energy, not settled: 2.14 eV with the Fermi level in mid-gap (0.03 eV at the valence-band top and 0.72 eV at the conduction-band bottom), under the conditions of growth that favour the defect most, with chemical potentials, counted from the elements at 0 K, of −2.87 eV for Rb and −1.92 eV for In, in equilibrium with elemental S and solid RbIn₃S₅ from the Materials Project. Under the conditions that favour it least, it costs 0.95 eV more.", "At a charge of +1 the defect can capture a hole from the valence-band top, which frees 1.37 eV. Its luminescence isn't settled, since its levels aren't, so these numbers are only for information. The atoms then move, by 12.2 amu^½ Å in mass-weighted distance, and give 1.22 eV to phonons, so the emission peaks at 0.15 eV. Of that relaxation, 0.19 eV is the correction for the cell's size, mostly for the ions' polarisation beyond it. The motion and its forces are only those within the cell. By the forces that set off that motion, the phonons' mean energy is 12 meV, and so the Huang–Rhys factor is 99. That makes the band 0.29 eV wide at half its height in the cold, and 0.60 eV at 300 K. The two states' parabolas cross 0.00 eV up, which is the classical barrier to capture without light. Any error in HSE06's gap passes into these energies. This capture is at the level (+2/+1), 1.37 eV above the valence-band top and 0.96 eV below the conduction-band bottom. That isn't among the levels above, since the state at a charge of +1 misses being stable by 0.32 eV where it comes nearest. In that state, with one unpaired electron and 66% of the atoms' spin on two S, it has 6 S at 3.16 to 3.44 Å and 2 In at 3.55 to 3.60 Å, where In had 6 S at 2.58 to 2.75 Å and 2 In at 3.61 Å (of which 1 S is now 3.95 Å away), and lies 1.3 Å off the site, and one S atom has moved 2.5 Å off its site, and two S have formed a bond of 2.03 Å.", "At a charge of +4 and +2 at least one starting structure didn't settle, or rearranged the whole cell, and is left out.", "These further numbers aren't settled. A state at a charge of +3 isn't counted, since this method can't put a further, loosely held hole on the same footing as the trapped first one. A state at a charge of +4 isn't counted, since the whole cell rearranged. If they are counted, then by r²SCAN's own states, at +4, +3, +2, +1, 0, −1 and −2, without the trapped one, (+3/+2) lies 0.03 eV above the valence-band top, and the uncounted state at a charge of +4 misses being stable by 0.59 eV. A carrier in a wide orbital is counted from its band edge there, and moves with it from r²SCAN to HSE06. The energy of so spread a hole depends on the cell. At its one k-point, the perfect crystal's highest filled level lies 0.18 eV below the valence-band top."], "on_the_method": {"known_error": "This sort of defect wasn't checked systematically, but donors' levels deeper than 0.1 eV were 0.4 eV from measured ones on average, and anion vacancies' 0.6 eV; formation energies were 0.5 eV off for Schottky and Frenkel pairs, nearly all in halides, and a like calculation of neutral oxygen vacancies was 0.8 eV off."}}, "run_times": {"this_property": ["Our DFT code, r²SCAN single point (14 atoms, 24 k-points): 11 s on 4 vCPUs (Intel Xeon).", "Our DFT code, HSE06 single point with band energies (14 atoms, 36 k-points, bands at 3 k-points): 2.3 min on 16 vCPUs (Intel Xeon).", "Our DFT code, r²SCAN single point with band energies (14 atoms, 60 k-points, bands at 4 k-points): 16 s on 4 vCPUs (Intel Xeon).", "Our DFT code, r²SCAN DFPT Γ-point phonons, permittivity and Born charges with their ground state (14 atoms, 60 k-points, further k-points of its own for the field's response): 54 s on 16 vCPUs (AMD EPYC).", "Our DFT code, r²SCAN DFPT Γ-point phonons with their ground state (14 atoms, 192 k-points): 65 s on 16 vCPUs (AMD EPYC).", "pydefect, finite-size charge corrections, 38 runs: 2 to 5 s each on 4 vCPUs, summing to 89 s.", "Its runs, timed or not, include those on the perfect crystal, and any on an element, but not those behind its hull of competing phases."]}}